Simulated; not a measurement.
{"formula": "Rb2MnSnCl6", "space_group": "Fm-3m", "property": "altermagnetism and spin splitting", "method": {"name": "r²SCAN+U+rVV10 (U = 1.7 eV on Mn)", "program": "dft", "known_error": "Its classing of a given order agreed with a second analysis for all 137 antiferromagnets in our tests, so it is as sure as the calculated order and structure."}, "notes": ["In the calculated order, spins are opposed in half of the Mn–Mn pairs at 7.44 Å and in all at 10.53 Å. The real crystal's pattern can be another.", "The values leave out spin–orbit coupling.", "The remaining notes are on the crystal's structure and ground state.", "In our tests on five chlorides and bromides, the gap in r²SCAN with a U was up to 1.5 eV too narrow.", "r²SCAN+U+rVV10 can choose the wrong magnetic order, or give one to a crystal that really has none."], "values": {"is_altermagnet": false, "largest_spin_moment_within_a_sphere_μB": 4.44}, "structure": {"cell": {"a": 10.526}, "sites": [["Rb", "8c", 0.25, 0.25, 0.25], ["Mn", "4a", 0, 0, 0], ["Sn", "4b", 0.5, 0.5, 0.5], ["Cl", "24e", 0.238, 0, 0]], "relaxed_in": "r²SCAN+U+rVV10 (U = 1.7 eV on Mn)", "starting_structure": "a calculated one from the Alexandria database"}, "ground_state": {"method": "r²SCAN+U+rVV10", "program": "dft", "energy_above_hull_meV_per_atom": 41, "magnetic_order": "antiferromagnetic"}, "notes_on_the_results": {"notes": ["It isn't an altermagnet, since a translation takes one spin's atoms to the other's, which makes the two spins' bands the same at every k-point. None of the orders that were searched is one."]}}